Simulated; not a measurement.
{"formula": "Y2CuIn", "space_group": "P4/mmm", "property": "electric field gradients and quadrupole couplings", "method": {"name": "r²SCAN", "program": "dft", "known_error": "In our tests on 74 crystals, 83 quadrupole couplings of various elements lay typically 10% from the measured ones, and within 25% four times in five, though small ones can be far off."}, "notes": ["The gradients are for atoms at rest. Vzz is the tensor's principal value of largest size. A coupling is the size of eQVzz/h, for the isotope's tabulated quadrupole moment Q (Stone, IAEA, INDC(NDS)-0833, 2021).", "Spin–orbit coupling is left out, which can move the gradients at and beside In. In our tests it moved some heavy elements' by next to nothing, and Bi's in Bi₂Se₃ by over half."], "caution": "Some of these results are doubtful; see the notes after them.", "values": {"sites": {"Y": {"Vzz_1e21_V_per_m2": 0.25, "asymmetry": 0.0}, "Cu": {"Vzz_1e21_V_per_m2": 1.55, "asymmetry": 0.0, "Vzz_axis": "along c", "isotope": "63Cu", "quadrupole_coupling_size_MHz": 8.24, "highest_NQR_line_MHz": 4.12}, "In": {"Vzz_1e21_V_per_m2": -8.64, "asymmetry": 0.0, "isotope": "115In", "quadrupole_coupling_size_MHz": 161, "highest_NQR_line_MHz": 26.9}}}, "structure": {"cell": {"a": 3.544, "c": 7.546}, "sites": [["Y", "2g", 0, 0, 0.2232], ["Cu", "1c", 0.5, 0.5, 0], ["In", "1d", 0.5, 0.5, 0.5]], "relaxed_in": "r²SCAN", "starting_structure": "a guess, made by putting other elements into a known structure and scaling its cell"}, "ground_state": {"method": "r²SCAN", "program": "dft", "energy_above_hull_meV_per_atom": 46, "magnetic_order": "none"}, "notes_on_the_results": {"notes": ["By Löwdin's projections, Cu's d orbitals hold 9.70 electrons, and dxy + dx²−y² − (dxz + dyz)/2 − dz² is −0.02, with z along the axis of Vzz. These counts move charge from anions to cations, so they compare only between sites with like neighbours, and to about 0.03 electron. A positive imbalance makes Vzz more positive, but uneven p orbitals, which aren't counted, often outweigh it.", "At Y and In, a coarser mesh of k-points may change the gradient by up to a quarter, or by 0.04 × 10²¹ V/m² where it is small."]}, "run_times": {"this_property": ["r²SCAN single point with electric field gradients (4 atoms, 10,240 k-points): 17 s on 16 vCPUs (AMD EPYC).", "r²SCAN single point with electric field gradients (4 atoms, 4,046 k-points): 25 s on 4 vCPUs (AMD EPYC).", "r²SCAN single point (4 atoms, 2,250 k-points): 24 s on 4 vCPUs (AMD EPYC).", "Together these used 7.8 vCPU-minutes."]}}